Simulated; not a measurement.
{"material": "amorphous SiO₂/largely crystalline HfO₂ with an oxide layer of 50% Be and 50% Y", "family": "dipole layers between amorphous silica and largely crystalline hafnia", "design": {"dopant": "Be", "codopant": "Y", "share": 50}, "added_cations_1e14_per_cm2": {"Be": 3.63, "Y": 3.63}, "method": "Learned potentials made this structure. NEP89 quenched the two films, and PET-MAD relaxed them, and then, with every mass set to 25 u, melted the middle of the stack at 5000 K, held it at 3200 K for 4.5 ps, cooled it to 1400 K in 9 ps and then to 100 K, and relaxed it. r²SCAN at 500 eV (PAW, Γ point, dipole correction) then relaxed it for up to 12 steps, towards 0.12 eV/Å. Atoms tagged 0 stayed where the potentials put them, and those tagged 2 moved as one body. The undoped stacks' and crystalline oxides' values were calculated beforehand in the DFT code, with the same PAW files. A threshold shift is the vacuum step of a blank, which is the same stack with a layer of HfO₂, less this stack's.", "check_against_measurements": "This method missed its check: for six elements, differences between mean shifts were 0.32 V off, where 0.25 was allowed and predicting no change gives 0.44. That supports a large change's direction, and not its size. The other quantities are unchecked. No measured shift was compared for Be. Measured with Y alone, in other stacks: −0.14 V for 0.1 nm of its oxide, and −0.22 V for 0.7 nm (Zheng et al., IEEE Transactions on Electron Devices, 2022).", "limits": "There is no silicon channel, gate metal or fixed charge, and the layer was put at the interface by hand. The potentials have no explicit long-range electrostatics. PET-MAD's energies favour large dipoles more than r²SCAN's do, so it probably exaggerates differences between layers. The slab's free faces can set its gap. The melt's height is fixed by an assumed volume for each oxide, which the added thickness mostly repeats.", "note": "This is one small glass. Its step scatters from glass to glass by 0.6 to 1.2 V, depending on the layer, so only the mean of many is a prediction. A state's shares are as the DFT code divides it among the atoms, and another division would give other shares.", "zero_of_the_shifts": "The blank only adds HfO₂ to HfO₂, which should shift nothing, yet its vacuum step lies 0.26 ± 0.05 V from that of the stack with no layer, for an unknown cause. So the zero of these shifts is unsure by about that much, and those from the blank were mostly more negative than the measured ones. This layer's mean shift is negative from the blank and positive from the stack with no layer, so the calculation doesn't show which way it moves a threshold.", "threshold_shift_of_all_cells_V": {"mean": -0.148, "standard_error": 0.07, "cells": 128, "mean_from_the_stack_with_no_layer": 0.117}, "r2SCAN": {"vacuum_step_hafnia_less_silica_eV": -2.118, "slab_gap_eV": 3.997, "highest_filled_state_shares": {"Si": 0.0, "O": 0.95, "Hf": 0.04, "Y": 0.0, "Be": 0.01}, "lowest_empty_state_shares": {"Si": 0.0, "O": 0.39, "Hf": 0.61, "Y": 0.0, "Be": 0.0}, "threshold_shift_V": 0.265, "largest_force_left_eV_per_angstrom": 0.11, "dopants": {"Be": {"effective_coordination_number": 3.45, "oxygen_bond_angstrom": 1.585, "share_of_its_oxygens_on_Si": 0.43, "share_of_its_oxygens_on_Hf": 0.5}, "Y": {"effective_coordination_number": 5.07, "oxygen_bond_angstrom": 2.253, "share_of_its_oxygens_on_Si": 0.52, "share_of_its_oxygens_on_Hf": 0.52}}, "Si_O_Si_bridges": 40, "oxygens_on_one_Si": 16, "O_O_bonds": 0}, "structure_from_the_learned_potentials": {"cell_angstrom": [10.5, 10.5, 28.0], "elements": "Si Si Si O O O O O Si O O O O O O O O O Si O Si O O O Si O O O O O Si O Si O O Si Si O Si Si Si O O O Si O O O Si O O Si O Si Si O O O O O O O O Si O O O Si Si O Si Si Hf O O Hf Hf O Hf O O O O O O Hf O Hf O Hf Hf O O Hf Hf O O O O Hf O O Hf O O O O Hf Hf Hf O Hf O O O O O Hf O O O O O Hf O Hf Hf O Hf O O O Hf O Hf O O O O O Hf O O O O O O O Y O Be O Be O O Y O Be O Be Y Y", "tags": "101000110010010110110100101010110101100011110110011011010001100101011000122122212221121222221212122211121121112211112121112121221111222221211121111111111111111111", "positions_angstrom": [[3.426, 9.256, 12.837], [5.356, 6.507, 5.726], [5.583, 1.497, 9.073], [4.18, 5.397, 5.565], [1.628, 4.806, 5.493], [1.114, 8.47, 7.66], [4.934, 2.413, 10.242], [7.354, 3.58, 15.385], [8.049, 5.33, 5.938], [6.78, 2.412, 8.391], [8.426, 8.75, 15.358], [6.089, 2.103, 5.874], [2.906, 4.525, 7.789], [0.44, 3.491, 9.537], [0.042, 10.028, 5.861], [10.2, 3.182, 14.693], [3.599, 7.679, 13.167], [6.75, 5.894, 5.133], [2.758, 5.586, 9.017], [4.308, 9.626, 11.533], [1.043, 8.726, 6.068], [5.458, 8.084, 9.656], [2.514, 9.02, 5.509], [9.442, 9.755, 8.194], [0.836, 1.976, 9.255], [4.476, 9.098, 7.412], [1.82, 9.42, 12.57], [7.927, 3.803, 6.446], [9.148, 0.755, 14.682], [8.487, 1.21, 6.643], [0.152, 4.862, 10.307], [9.737, 9.999, 12.151], [0.017, 8.71, 8.818], [0.141, 4.882, 11.907], [3.513, 2.834, 5.852], [9.007, 10.184, 15.88], [9.831, 1.09, 11.78], [0.571, 7.324, 5.407], [4.574, 1.642, 6.225], [4.758, 7.742, 8.246], [4.95, 10.386, 15.382], [10.467, 1.115, 10.3], [6.051, 0.118, 9.824], [0.414, 1.721, 12.842], [0.358, 5.767, 5.846], [2.425, 2.05, 9.665], [0.758, 8.976, 10.233], [5.62, 6.753, 7.309], [9.351, 6.058, 8.372], [1.325, 5.887, 9.748], [9.164, 5.152, 9.685], [4.083, 9.208, 5.831], [3.492, 4.642, 10.154], [3.468, 3.03, 10.502], [9.804, 0.37, 7.065], [9.555, 7.473, 9.081], [4.896, 7.964, 5.107], [0.142, 5.61, 7.467], [4.504, 1.344, 7.83], [6.802, 8.771, 11.878], [3.157, 2.972, 12.104], [0.369, 1.413, 7.77], [4.37, 0.25, 5.408], [2.869, 6.693, 14.244], [9.456, 5.36, 5.111], [10.215, 7.606, 12.416], [3.315, 7.041, 8.412], [0.436, 8.942, 11.83], [5.736, 9.273, 10.768], [8.207, 6.273, 7.258], [3.06, 4.377, 6.166], [7.349, 2.369, 6.855], [6.419, 7.517, 16.79], [9.884, 5.188, 22.837], [6.387, 7.995, 22.892], [9.75, 7.701, 17.742], [1.137, 9.146, 22.461], [9.886, 10.438, 22.838], [8.134, 3.896, 22.466], [2.882, 4.001, 18.331], [1.136, 7.676, 21.071], [1.134, 5.152, 20.879], [2.884, 5.188, 22.832], [5.035, 3.437, 16.75], [5.665, 8.971, 15.654], [2.886, 1.313, 21.363], [2.802, 7.533, 15.617], [8.137, 9.145, 22.466], [6.382, 2.746, 22.893], [6.384, 1.309, 21.368], [1.135, 3.896, 22.461], [8.133, 2.425, 21.079], [1.128, 7.025, 17.69], [2.886, 6.562, 21.363], [8.211, 10.221, 18.852], [4.644, 10.402, 20.88], [6.445, 6.123, 19.188], [2.886, 7.998, 22.888], [4.641, 5.153, 20.881], [4.636, 3.896, 22.463], [3.8, 5.384, 14.394], [6.602, 6.434, 14.982], [4.399, 10.302, 18.721], [8.136, 7.675, 21.077], [6.515, 3.589, 18.744], [9.754, 6.34, 19.264], [8.134, 5.149, 20.883], [0.968, 0.082, 18.651], [9.282, 4.634, 15.678], [5.485, 4.756, 15.157], [4.638, 7.677, 21.075], [9.883, 1.31, 21.366], [8.369, 6.044, 17.111], [9.682, 1.174, 19.219], [5.412, 3.377, 13.61], [3.096, 6.316, 19.197], [8.134, 10.4, 20.883], [1.153, 5.099, 18.634], [6.385, 5.186, 22.84], [8.037, 0.529, 16.962], [2.878, 1.095, 19.206], [2.947, 2.743, 14.656], [1.134, 10.402, 20.879], [6.822, 2.344, 17.083], [9.888, 7.998, 22.889], [3.127, 7.538, 17.553], [4.639, 9.146, 22.464], [1.133, 2.425, 21.072], [8.259, 4.806, 18.836], [0.432, 4.717, 16.781], [6.317, 0.766, 18.941], [4.87, 6.075, 17.008], [6.387, 6.56, 21.366], [4.636, 2.427, 21.073], [9.884, 6.561, 21.364], [6.386, 10.436, 22.842], [2.887, 10.439, 22.831], [4.952, 8.478, 18.097], [2.883, 2.748, 22.887], [1.47, 6.026, 13.762], [4.821, 4.856, 18.687], [0.843, 1.764, 17.51], [9.886, 2.748, 22.89], [9.983, 9.102, 19.183], [10.288, 9.713, 16.814], [4.163, 0.473, 16.747], [9.309, 5.911, 14.121], [6.072, 1.065, 15.224], [8.051, 7.742, 13.441], [8.414, 1.795, 11.987], [3.954, 2.893, 13.471], [2.521, 9.294, 18.303], [10.038, 2.525, 18.24], [10.134, 3.821, 19.173], [8.657, 3.154, 17.435], [7.186, 2.115, 13.665], [3.949, 10.224, 14.086], [0.043, 6.194, 13.055], [7.765, 8.477, 18.006], [10.189, 1.757, 14.209], [1.429, 3.731, 13.372], [2.836, 2.438, 16.789]]}, "structure_after_r2SCAN": {"cell_angstrom": [10.5, 10.5, 28.0], "elements": "Si Si Si O O O O O Si O O O O O O O O O Si O Si O O O Si O O O O O Si O Si O O Si Si O Si Si Si O O O Si O O O Si O O Si O Si Si O O O O O O O O Si O O O Si Si O Si Si Hf O O Hf Hf O Hf O O O O O O Hf O Hf O Hf Hf O O Hf Hf O O O O Hf O O Hf O O O O Hf Hf Hf O Hf O O O O O Hf O O O O O Hf O Hf Hf O Hf O O O Hf O Hf O O O O O Hf O O O O O O O Y O Be O Be O O Y O Be O Be Y Y", "tags": "101000110010010110110100101010110101100011110110011011010001100101011000122122212221121222221212122211121121112211112121112121221111222221211121111111111111111111", "positions_angstrom": [[3.37, 9.237, 12.672], [5.356, 6.507, 5.726], [5.584, 1.508, 9.053], [4.18, 5.397, 5.565], [1.628, 4.806, 5.493], [1.114, 8.47, 7.66], [4.954, 2.421, 10.237], [7.234, 3.607, 15.128], [8.049, 5.33, 5.938], [6.78, 2.412, 8.391], [8.572, 8.722, 15.204], [6.089, 2.103, 5.874], [2.906, 4.525, 7.789], [0.409, 3.438, 9.559], [0.042, 10.028, 5.861], [10.095, 3.244, 14.476], [3.565, 7.636, 12.873], [6.75, 5.894, 5.133], [2.771, 5.591, 9.008], [4.201, 9.684, 11.359], [1.043, 8.726, 6.068], [5.47, 8.074, 9.646], [2.514, 9.02, 5.509], [9.442, 9.755, 8.194], [0.897, 1.968, 9.209], [4.476, 9.098, 7.412], [1.75, 9.398, 12.557], [7.927, 3.803, 6.446], [9.077, 0.813, 14.435], [8.487, 1.21, 6.643], [0.129, 4.831, 10.267], [9.708, 10.035, 12.062], [0.017, 8.71, 8.818], [0.071, 4.88, 11.857], [3.513, 2.834, 5.852], [9.008, 10.241, 15.623], [9.897, 1.111, 11.671], [0.571, 7.324, 5.407], [4.574, 1.642, 6.225], [4.758, 7.742, 8.246], [5.012, 10.36, 15.144], [10.638, 1.025, 10.252], [6.059, 0.129, 9.774], [0.459, 1.744, 12.743], [0.358, 5.767, 5.846], [2.491, 2.118, 9.513], [0.792, 8.95, 10.206], [5.62, 6.753, 7.309], [9.351, 6.058, 8.372], [1.331, 5.837, 9.741], [9.143, 5.113, 9.642], [4.083, 9.208, 5.831], [3.566, 4.681, 10.122], [3.485, 3.066, 10.421], [9.804, 0.37, 7.065], [9.56, 7.465, 9.092], [4.896, 7.964, 5.107], [0.142, 5.61, 7.467], [4.504, 1.344, 7.83], [6.7, 8.889, 11.869], [3.062, 2.967, 11.983], [0.369, 1.413, 7.77], [4.37, 0.25, 5.408], [2.797, 6.719, 13.983], [9.456, 5.36, 5.111], [10.092, 7.627, 12.279], [3.315, 7.041, 8.412], [0.382, 8.949, 11.774], [5.673, 9.314, 10.702], [8.207, 6.273, 7.258], [3.06, 4.377, 6.166], [7.349, 2.369, 6.855], [6.312, 7.429, 16.673], [9.779, 5.255, 22.509], [6.282, 8.062, 22.564], [9.653, 7.766, 17.359], [1.033, 9.213, 22.134], [9.781, 10.505, 22.51], [8.03, 3.962, 22.138], [2.77, 4.053, 18.047], [1.031, 7.743, 20.743], [1.029, 5.219, 20.551], [2.78, 5.255, 22.505], [4.949, 3.438, 16.519], [5.764, 8.976, 15.473], [2.781, 1.379, 21.035], [2.811, 7.61, 15.323], [8.033, 9.212, 22.138], [6.278, 2.812, 22.565], [6.28, 1.376, 21.04], [1.03, 3.963, 22.133], [8.028, 2.491, 20.752], [1.032, 7.107, 17.353], [2.782, 6.629, 21.035], [8.127, 10.241, 18.558], [4.539, 10.468, 20.552], [6.317, 6.218, 18.814], [2.782, 8.065, 22.56], [4.536, 5.219, 20.553], [4.531, 3.963, 22.135], [3.63, 5.336, 14.126], [6.47, 6.416, 14.785], [4.327, 10.316, 18.427], [8.032, 7.742, 20.749], [6.433, 3.652, 18.473], [9.66, 6.405, 18.924], [8.03, 5.216, 20.555], [0.874, 0.132, 18.32], [9.114, 4.661, 15.414], [5.346, 4.75, 14.906], [4.534, 7.743, 20.747], [9.779, 1.377, 21.038], [8.212, 6.082, 16.829], [9.589, 1.226, 18.913], [5.329, 3.376, 13.368], [2.952, 6.369, 18.904], [8.03, 10.467, 20.555], [1.037, 5.171, 18.322], [6.28, 5.253, 22.512], [7.982, 0.534, 16.683], [2.822, 1.163, 18.868], [2.926, 2.71, 14.513], [1.029, 10.468, 20.551], [6.736, 2.345, 16.818], [9.784, 8.064, 22.561], [3.013, 7.59, 17.264], [4.535, 9.213, 22.136], [1.029, 2.492, 20.744], [8.182, 4.836, 18.535], [0.262, 4.832, 16.51], [6.241, 0.833, 18.648], [4.688, 6.057, 16.73], [6.282, 6.626, 21.039], [4.532, 2.493, 20.746], [9.78, 6.628, 21.037], [6.281, 10.503, 22.514], [2.782, 10.505, 22.504], [4.845, 8.479, 17.864], [2.779, 2.815, 22.559], [1.342, 6.13, 13.613], [4.699, 4.86, 18.393], [0.753, 1.85, 17.23], [9.781, 2.814, 22.562], [9.899, 9.149, 18.836], [10.321, 9.839, 16.535], [4.237, 0.496, 16.491], [9.161, 5.936, 13.897], [6.082, 1.069, 14.911], [7.936, 7.768, 13.323], [8.502, 1.881, 11.771], [3.885, 2.846, 13.302], [2.448, 9.37, 17.982], [9.944, 2.57, 17.951], [10.031, 3.869, 18.89], [8.561, 3.171, 17.159], [7.145, 2.172, 13.355], [3.953, 10.151, 13.92], [-0.075, 6.212, 12.89], [7.676, 8.495, 17.769], [10.14, 1.821, 14.027], [1.427, 3.816, 13.308], [2.811, 2.392, 16.618]]}, "run_times": ["melt and quench of 2 cells with the learned potential PET-MAD, 64 runs (162 atoms): 2,547 to 5,842 s each on 4 vCPUs (AMD EPYC, Intel Xeon).", "r²SCAN relaxation, 128 runs (162 atoms): 96 to 943 s each on 16 vCPUs (AMD EPYC, Intel Xeon).", "HSE06 single point, 4 runs (162 atoms): 410 to 901 s each on 16 vCPUs (AMD EPYC, Intel Xeon)."]}